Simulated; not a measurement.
{"formula": "Hf5Mn4Al", "space_group": "P4/mmm", "property": "plasma frequency and Fermi velocity", "method": {"name": "r²SCAN", "program": "The DFT code and BoltzTraP2 26.3.1", "known_error": "In our tests on 28 metals, its plasma frequencies missed the measured ones by 13% in the median and were mostly too high, most of all in the magnets Fe and FeSn, at 1.7 and 2.6 times the measured."}, "notes": ["BoltzTraP2 interpolated the bands from 1965 irreducible k-points. The sums over the Fermi surface are at 300 K, without spin–orbit coupling. The plasma frequency is Drude's, unscreened. All electrons are taken to have one mean free path λ, which isn't calculated. Correlations that make electrons heavier are left out.", "These are the figures of the magnetic order that is given, and can change much with that order.", "The remaining notes are on the crystal's structure and ground state.", "r²SCAN can give a metal moments that are too large, or that the real one lacks, and can choose the wrong order.", "r²SCAN's large moments on Mn made several metals' volumes over 5% too large in our tests."], "caution": "The crystal's structure or ground state is in some doubt; see the notes after the results.", "values": {"plasma_frequency_eV": 2.63, "rms_fermi_velocity_1e5_m_per_s": 2.56, "resistivity_times_mean_free_path_1e-16_ohm_m2": 19.6, "lowest_plasma_frequency_eV": 0.95, "highest_plasma_frequency_eV": 3.15, "resistivity_times_mean_free_path_along_best_axis_1e-16_ohm_m2": 13.9, "resistivity_times_mean_free_path_along_worst_axis_1e-16_ohm_m2": 120}, "structure": {"cell": {"a": 3.214, "c": 16.349}, "sites": [["Hf", "1a", 0, 0, 0], ["Hf", "2g", 0, 0, 0.2068], ["Hf", "2g", 0, 0, 0.3909], ["Mn", "2h", 0.5, 0.5, 0.1013], ["Mn", "2h", 0.5, 0.5, 0.3014], ["Al", "1d", 0.5, 0.5, 0.5]], "relaxed_in": "r²SCAN", "starting_structure": "a calculated one from the Alexandria database"}, "ground_state": {"method": "r²SCAN", "program": "dft", "energy_above_hull_meV_per_atom": 117, "magnetic_order": "antiferromagnetic"}, "notes_on_the_results": {"notes": ["The plasma frequency is 3.15 eV in the ab plane and 0.95 along c, with a root mean square of 2.63. On their own k-mesh, these sums have 0.68 states per eV and atom at the Fermi level.", "The resistivity times λ is 13.9 × 10⁻¹⁶ Ω m² in the ab plane and 120 along c, with a harmonic mean of 19.6.", "The remaining notes are on the crystal's structure and ground state.", "Against the structure on which the magnetic orders were first compared, the lowest one's relaxation strains the crystal by up to 2.0% and shifts atoms by up to 0.09 Å."]}, "run_times": {"this_property": ["r²SCAN single point with band energies, 12 runs (10 atoms, 484 k-points, spin-polarised): from 36 s (bands at 56 k-points) to 2.0 min (bands at 320 k-points) on 16 vCPUs, summing to 15 min.", "BoltzTraP2, band interpolation and Boltzmann transport, 5 runs (10 atoms): from 4 s (26 bands, 56 irreducible k-points) to 36 s (26 bands, 1,965 irreducible k-points) on 4 vCPUs (AMD EPYC), summing to 61 s.", "Together these used 4.2 vCPU-hours."]}}